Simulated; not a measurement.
{"formula": "CaMg3(CO3)4", "space_group": "R32", "property": "vacancy", "of": {"defect": "C vacancy", "site": ["C", "9e", 0.4553, 0, 0.5], "charge": 0}, "method": {"name": "r²SCAN supercell, relaxed in a fixed cell", "program": "dft", "known_error": "In 25 pure metals the vacancy's energy was 0.3 eV from the measured one on average and up to 1.1 eV off, and five vacancies other than O's in compounds with a gap were 0.2 to 1.1 eV too low; no alloy or metallic compound was checked, and of magnetic compounds only two oxides, whose O vacancies were 0.3 and 0.9 eV too high."}, "notes": ["It is in a supercell of 120 atoms that repeats every 11.3 Å.", "In the compound the chemical potential of C is at most its element's, and wherever it is lower, the vacancy costs less by as much.", "Only the neutral defect was calculated, though in a crystal with a gap a charged one may cost less.", "An element's sites are numbered in the order in which the structure lists them.", "The remaining notes are on the crystal's structure and ground state.", "The gap in r²SCAN is typically 20 to 30% too narrow, by our tests."], "values": {"formation_energy_with_its_atom_put_in_its_element_eV": 7.15, "element_as": "graphite (space group P6_3/mmc)", "change_of_net_moment_muB": 0.0}, "structure": {"cell": {"a": 9.507, "c": 7.773}, "sites": [["Ca", "3a", 0, 0, 0], ["Mg", "9d", 0.5438, 0, 0], ["C", "3b", 0, 0, 0.5], ["C", "9e", 0.4553, 0, 0.5], ["O", "9e", 0.5909, 0, 0.5], ["O", "9e", 0.8649, 0, 0.5], ["O", "18f", 0.0106, 0.2088, 0.1826]], "relaxed_in": "r²SCAN", "starting_structure": "a measured one from the Crystallography Open Database"}, "ground_state": {"method": "r²SCAN", "program": "dft", "energy_above_hull_meV_per_atom": 5, "magnetic_order": "none"}, "notes_on_the_results": {"notes": ["Of the sites that DFT relaxed, the cheapest is C2. With no atom moved, it would take 12.23 eV in a run without spin, and perhaps far less with spin.", "Relaxing moves the nearest atoms: 3 O by up to 0.92 Å inwards. The distances that shorten by 0.4 Å or more, to under 3.6 Å, are 1 Ca–O from 3.16 to 2.47 Å, 2 O–O from 2.23 to 1.44 Å, 1 Ca–O from 4.16 to 3.20 Å, 1 Mg–O from 3.53 to 3.05 Å, 1 Mg–O from 4.10 to 3.29 Å, 1 O–O from 3.36 to 2.94 Å and 2 more, which may include new bonds.", "The crystal's gap in r²SCAN is 5.69 eV, and the vacancy leaves 2.0 electrons in it, about 1.4 eV above the valence band, and 2.0 empty states in it, about 5.3 eV above the valence band.", "A learned potential (PET-OMat) gave DFT its first guesses. It also pushed the atoms around this vacancy to look for other minima, and the lowest that it reached in that way led DFT to the form that counts. Such a search can miss a still lower one. Six further starting structures for DFT had a new bond between two of the vacancy's anions, or one anion moved into the empty site. Those gave no clearly lower form. Also relaxed: C2 from the undistorted crystal, 0.03 eV higher (its largest move is O's 0.98 Å, its shortest new contact is O–O at 1.42 Å and its highest filled level lies about 1.4 eV above the valence band); C2 from a starting structure with an anion in the empty site, 0.19 eV higher (its largest move is O's 0.99 Å, its shortest new contact is O–O at 1.44 Å and its highest filled level lies about 1.7 eV above the valence band); C1 from a pushed guess, 0.29 eV higher (its largest move is O's 1.09 Å, its shortest new contact is O–O at 1.43 Å and its highest filled level lies about 2.0 eV above the valence band)."]}, "run_times": {"this_property": ["The learned potential PET-OMat, relaxations of a supercell with a vacancy (119 atoms, 2 defect positions): 3.4 min on 16 vCPUs (Intel Xeon).", "r²SCAN relaxation in a fixed cell, 11 runs (8 k-points): from 33 s (120 atoms, 5 steps) to 1.7 min (119 atoms, 13 steps) on 16 vCPUs (AMD EPYC), summing to 12 min.", "r²SCAN single point, 24 runs (119 atoms): from 30 s (8 k-points) to 73 s (8 k-points, spin-polarised) on 16 vCPUs, summing to 21 min.", "r²SCAN single point, 2 runs (20 atoms): 16 s (48 k-points) and 33 s (162 k-points) on 4 vCPUs (AMD EPYC).", "Together these used 9.9 vCPU-hours.", "Its runs, timed or not, include those on the perfect crystal, but not any shared ones behind its element's energy."]}}